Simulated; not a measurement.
{"formula": "Ba2Pt2In", "space_group": "Immm", "property": "plasma frequency and Fermi velocity", "method": {"name": "r²SCAN", "program": "The DFT code and BoltzTraP2 26.3.1", "known_error": "In our tests on 28 metals, its plasma frequencies missed the measured ones by 13% in the median and were mostly too high, most of all in the magnets Fe and FeSn, at 1.7 and 2.6 times the measured."}, "notes": ["BoltzTraP2 interpolated the bands from 613 irreducible k-points. The sums over the Fermi surface are at 300 K, without spin–orbit coupling. The plasma frequency is Drude's, unscreened. All electrons are taken to have one mean free path λ, which isn't calculated. Correlations that make electrons heavier are left out.", "These are the figures of the magnetic order that is given, and can change much with that order."], "caution": "The crystal's structure or ground state is in some doubt; see the notes after the results.", "values": {"plasma_frequency_eV": 3.54, "rms_fermi_velocity_1e5_m_per_s": 4.78, "resistivity_times_mean_free_path_1e-16_ohm_m2": 21.2, "lowest_plasma_frequency_eV": 2.01, "highest_plasma_frequency_eV": 4.49, "resistivity_times_mean_free_path_along_best_axis_1e-16_ohm_m2": 14.5, "resistivity_times_mean_free_path_along_worst_axis_1e-16_ohm_m2": 49.4, "spin_polarisation_of_current_percent": -13}, "structure": {"cell": {"a": 4.594, "b": 6.022, "c": 10.034}, "sites": [["Ba", "4i", 0, 0, 0.3024], ["Pt", "4g", 0, 0.2662, 0], ["In", "2b", 0, 0.5, 0.5]], "relaxed_in": "r²SCAN", "starting_structure": "a calculated one from the Alexandria database"}, "ground_state": {"method": "r²SCAN", "program": "dft", "energy_above_hull_meV_per_atom": 63, "magnetic_order": "ferromagnetic", "kind_of_order_is_decided_in_this_method": false}, "notes_on_the_results": {"notes": ["The plasma frequency is 4.49 eV along a, 3.65 along b and 2.01 along c, with a root mean square of 3.54.", "The resistivity times λ is 14.5 × 10⁻¹⁶ Ω m² along a, 19.1 along b and 49.4 along c, with a harmonic mean of 21.2.", "The mean plasma frequency is 2.34 eV for the majority spin and 2.65 eV for the minority spin, which add in squares. In these sums the two spins have 0.27 and 0.31 states per eV and atom, with root-mean-square velocities of 4.64 and 4.89 × 10⁵ m/s. With one relaxation time, the current's spin polarisation is 13%, in favour of the minority spin.", "The remaining notes are on the crystal's structure and ground state.", "Another structure of this formula, one built by analogy with a form of Sr₂Pt₂In, in space group C2/c, lies 57 meV per atom below the crystal.", "The magnetic order is undecided, since the lowest states are too close to rank with confidence. DFT often gives a metal weak moments that the real one lacks, so this one's may not be real."]}, "run_times": {"this_property": ["r²SCAN single point with band energies, 5 runs (5 atoms, 768 k-points, spin-polarised): from 15 s (bands at 102 k-points) to 31 s (bands at 320 k-points) on 16 vCPUs (AMD EPYC), summing to 98 s.", "BoltzTraP2, band interpolation and Boltzmann transport, 3 runs (5 atoms, 6 bands): from 7 s (102 irreducible k-points) to 8 s (613 irreducible k-points) on 4 vCPUs (Intel Xeon), summing to 23 s.", "Together these used 28 vCPU-minutes."]}}